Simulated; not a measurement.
{"series": "A molecule breaks one of a surface atom's bonds (the etchant: HF; the surface: Ge(100)-(2×1), with one OH and one H on each dimer, and every OH on the same side of the row; the site: 2; the bond: to *GeH (a dimer bond); the atom's end groups: (OH); the atom's bonds to the solid: 3)", "what_changes": "the proton's relay", "about": "These values are gathered from the members' own records, and the series may have further members that aren't given here. A pair of members is compared in the methods that have both. The methods disagree on it if two put it in opposite orders, each by more than any stated margin, and it's otherwise too close to tell if one is within that margin. Signs are counted likewise. A percentage is null where the mean size is within the margin. Agreement between methods doesn't show that they're right.", "quantities": [{"quantity": "the barrier from the lowest earlier minimum on the surface to the saddle, in eV"}, {"quantity": "the largest rise on the whole way from the reactants to the products, any desorption included, in eV"}, {"quantity": "the saddle's energy from the gas, in eV"}, {"quantity": "the adsorption energy, in eV", "methods_and_checks": ["Plane-wave PAW DFT on slabs in VASP 6.6.1, with no zero-point terms. A learned potential proposed the structures, r²SCAN+rVV10 converged them, and any other method is a single point on those. Where 17 saddles from the same search were set against experiments, mostly for small molecules on silicon and metals, r²SCAN+rVV10's energy from the gas was off by 0.38 eV on average (70% of their mean size), and too low in 16. Against seven measured activation energies of eliminations from silanes, halodisilanes and germanes in the gas, r²SCAN+rVV10 with zero-point terms was off by 0.18 eV on average (8%), and missed our mark on the changes between like reactions (0.28 eV off, or about 100% of their mean size). On those molecules ωB97M-V (7%) and CCSD(T) (5%) met our marks. The highest step of one atom's removal didn't predict the measured activation energies of eight whole etches of Si and SiO₂, and missed our mark. Three of those, all by halogens or their atoms, had a stage for which no path to a stable product was found, and the other five were off by 0.8 eV on average (about 80%). These checks, and any counts of repeated searches, are from calculations in our DFT code, another code. The quickest 26 of 28 steps that were searched afresh in both codes had the same sort of outcome, though in one a search found only a part of the path. Their r²SCAN+rVV10 barriers and other energies differed by a mean 0.018 eV (under 2%), and by at most 0.05 eV but for two reaction energies (0.13 and 0.28 eV), whose searches probably found different products. The other 2 weren't compared. RPBE has no dispersion term, so can put a state that dispersion binds, as it does a large adsorbed molecule, far too high. The methods' agreement is therefore also counted without it. A value “on a cluster” is a hybrid's on the slab, corrected to the named method on a cluster that is cut from it, and so isn't independent of that hybrid's."], "members": [{"member": "HF", "note": "On its path the second molecule reacts by itself, and relays no proton, and the first only takes its place afterwards.", "r²SCAN+rVV10": -1.7, "HSE06-D3(BJ)": -1.55, "rev-vdW-DF2": -1.63, "RPBE": -0.94, "ωB97M-V on a cluster": -1.53}, {"member": "H₂O", "note": "Its own record lists a doubt.", "r²SCAN+rVV10": -1.62, "HSE06-D3(BJ)": -1.48, "rev-vdW-DF2": -1.55, "RPBE": -0.78, "ωB97M-V on a cluster": -1.43}, {"member": "none", "r²SCAN+rVV10": -0.82, "HSE06-D3(BJ)": -0.74, "rev-vdW-DF2": -0.79, "RPBE": -0.49, "ωB97M-V on a cluster": -0.72}], "agreement": {"margin": 0.03, "all methods but RPBE and ωB97M-V on a cluster": {"on_each_member's_sign": {"agree": 3, "disagree": 0}, "on_each_pair's_order": {"agree": 3, "disagree": 0}}, "all methods": {"on_each_member's_sign": {"agree": 3, "disagree": 0}, "on_each_pair's_order": {"agree": 3, "disagree": 0}}, "HSE06-D3(BJ) against r²SCAN+rVV10": {"on_each_member's_sign": {"agree": 3, "disagree": 0}, "on_each_pair's_order": {"agree": 3, "disagree": 0}, "mean_difference": 0.123, "mean_absolute_difference_as_percent_of_the_mean_size": 8.9, "mean_absolute_difference_in_changes_between_members_as_percent_of_their_mean_size": 8.0}, "rev-vdW-DF2 against r²SCAN+rVV10": {"on_each_member's_sign": {"agree": 3, "disagree": 0}, "on_each_pair's_order": {"agree": 3, "disagree": 0}, "mean_difference": 0.0567, "mean_absolute_difference_as_percent_of_the_mean_size": 4.1, "mean_absolute_difference_in_changes_between_members_as_percent_of_their_mean_size": 4.5}, "RPBE against r²SCAN+rVV10": {"on_each_member's_sign": {"agree": 3, "disagree": 0}, "on_each_pair's_order": {"agree": 3, "disagree": 0}, "mean_difference": 0.643, "mean_absolute_difference_as_percent_of_the_mean_size": 46.6, "mean_absolute_difference_in_changes_between_members_as_percent_of_their_mean_size": 58.0}, "ωB97M-V on a cluster against r²SCAN+rVV10": {"on_each_member's_sign": {"agree": 3, "disagree": 0}, "on_each_pair's_order": {"agree": 3, "disagree": 0}, "mean_difference": 0.153, "mean_absolute_difference_as_percent_of_the_mean_size": 11.1, "mean_absolute_difference_in_changes_between_members_as_percent_of_their_mean_size": 10.2}}}, {"quantity": "the reaction energy, in eV", "methods_and_checks": ["Plane-wave PAW DFT on slabs in VASP 6.6.1, with no zero-point terms. A learned potential proposed the structures, r²SCAN+rVV10 converged them, and any other method is a single point on those. Where 17 saddles from the same search were set against experiments, mostly for small molecules on silicon and metals, r²SCAN+rVV10's energy from the gas was off by 0.38 eV on average (70% of their mean size), and too low in 16. Against seven measured activation energies of eliminations from silanes, halodisilanes and germanes in the gas, r²SCAN+rVV10 with zero-point terms was off by 0.18 eV on average (8%), and missed our mark on the changes between like reactions (0.28 eV off, or about 100% of their mean size). On those molecules ωB97M-V (7%) and CCSD(T) (5%) met our marks. The highest step of one atom's removal didn't predict the measured activation energies of eight whole etches of Si and SiO₂, and missed our mark. Three of those, all by halogens or their atoms, had a stage for which no path to a stable product was found, and the other five were off by 0.8 eV on average (about 80%). These checks, and any counts of repeated searches, are from calculations in our DFT code, another code. The quickest 26 of 28 steps that were searched afresh in both codes had the same sort of outcome, though in one a search found only a part of the path. Their r²SCAN+rVV10 barriers and other energies differed by a mean 0.018 eV (under 2%), and by at most 0.05 eV but for two reaction energies (0.13 and 0.28 eV), whose searches probably found different products. The other 2 weren't compared. RPBE has no dispersion term, so can put a state that dispersion binds, as it does a large adsorbed molecule, far too high. The methods' agreement is therefore also counted without it. A value “on a cluster” is a hybrid's on the slab, corrected to the named method on a cluster that is cut from it, and so isn't independent of that hybrid's. A relay comes back unchanged, so it can't change this energy. Any differences here only show which forms of the surface and the product each case's search found."], "members": [{"member": "HF", "note": "On its path the second molecule reacts by itself, and relays no proton, and the first only takes its place afterwards. It's to the lowest product found. The path's own is -0.56 eV in r²SCAN+rVV10. ", "r²SCAN+rVV10": -0.65, "HSE06-D3(BJ)": -0.47, "rev-vdW-DF2": -0.53, "RPBE": -0.13}, {"member": "H₂O", "note": "Its own record lists a doubt. It's to the lowest product found. The path's own is -0.59 eV in r²SCAN+rVV10. ", "r²SCAN+rVV10": -0.65, "HSE06-D3(BJ)": -0.47, "rev-vdW-DF2": -0.53, "RPBE": -0.13}, {"member": "none", "note": "It's to the lowest product found. The path's own is -0.59 eV in r²SCAN+rVV10. ", "r²SCAN+rVV10": -0.65, "HSE06-D3(BJ)": -0.47, "rev-vdW-DF2": -0.52, "RPBE": -0.11}], "agreement": {"margin": 0.03, "all methods but RPBE": {"on_each_member's_sign": {"agree": 3, "disagree": 0}, "on_each_pair's_order": {"agree": 0, "disagree": 0, "too_close_to_tell": 3}}, "all methods": {"on_each_member's_sign": {"agree": 3, "disagree": 0}, "on_each_pair's_order": {"agree": 0, "disagree": 0, "too_close_to_tell": 3}}, "HSE06-D3(BJ) against r²SCAN+rVV10": {"on_each_member's_sign": {"agree": 3, "disagree": 0}, "on_each_pair's_order": {"agree": 0, "disagree": 0, "too_close_to_tell": 3}, "mean_difference": 0.18, "mean_absolute_difference_as_percent_of_the_mean_size": 27.7, "mean_absolute_difference_in_changes_between_members_as_percent_of_their_mean_size": null}, "rev-vdW-DF2 against r²SCAN+rVV10": {"on_each_member's_sign": {"agree": 3, "disagree": 0}, "on_each_pair's_order": {"agree": 0, "disagree": 0, "too_close_to_tell": 3}, "mean_difference": 0.123, "mean_absolute_difference_as_percent_of_the_mean_size": 19.0, "mean_absolute_difference_in_changes_between_members_as_percent_of_their_mean_size": null}, "RPBE against r²SCAN+rVV10": {"on_each_member's_sign": {"agree": 3, "disagree": 0}, "on_each_pair's_order": {"agree": 0, "disagree": 0, "too_close_to_tell": 3}, "mean_difference": 0.527, "mean_absolute_difference_as_percent_of_the_mean_size": 81.0, "mean_absolute_difference_in_changes_between_members_as_percent_of_their_mean_size": null}}}]}